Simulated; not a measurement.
{"formula": "InAlP2S8", "space_group": "P222", "property": "large polarons", "method": {"name": "r²SCAN+rVV10, by Fröhlich's model and Feynman's solution of it, from the band masses, the Born charges and the vibrations at Γ, with the response to a field in r²SCAN", "program": "dft", "known_error": "In our tests on six simple semiconductors and halides, the electrons' coupling lay within 20% of the value that follows from measurements in five (listed by Devreese, arXiv:cond-mat/0004497) and was half of it in CuCl (whose measured phonon we took from memory), and holes, edges of d or f bands and compounds of Pb, Bi or Po weren't tested."}, "notes": ["Spin–orbit coupling is left out. Where an edge is made of the levels of In, other than s levels, it can change that carrier's mass severalfold, and the other values change with the mass.", "Masses are in electron masses, at the polar phonons' energy from each band edge, and α is the Fröhlich coupling. The model leaves out short-range forces, which can trap a carrier whatever its α.", "Here k is in the reciprocal vectors of the cell that is given.", "The remaining notes are on the crystal's structure and ground state.", "The gap in r²SCAN+rVV10 is typically 20 to 30% too narrow, by our tests."], "caution": "Some of these results are doubtful; see the notes after them.", "structure": {"cell": {"a": 5.658, "b": 6.095, "c": 9.413}, "sites": [["In", "1a", 0, 0, 0], ["Al", "1g", 0, 0.5, 0.5], ["P", "1c", 0, 0.5, 0], ["P", "1h", 0.5, 0.5, 0.5], ["S", "4u", 0.2125, 0.2977, 0.122], ["S", "4u", 0.276, 0.3012, 0.6146]], "relaxed_in": "r²SCAN+rVV10", "starting_structure": "a calculated one, made by putting other elements into a structure from the Materials Project or the Crystallography Open Database and relaxing it with the learned potential PET-OMat"}, "values": {"electron_frohlich_coupling": null, "electron_polaron_binding_meV": null, "electron_polaron_mass_m_e": null, "hole_frohlich_coupling": 1.76, "hole_polaron_binding_meV": 64, "hole_polaron_mass_m_e": 2.0, "mean_longitudinal_polar_phonon_meV": 36}, "ground_state": {"method": "r²SCAN+rVV10", "program": "dft", "energy_above_hull_meV_per_atom": 67, "magnetic_order": "none"}, "notes_on_the_results": {"notes": ["ε∞ is 3.89 and ε₀ is 5.30, and 1/ε∞ − 1/ε₀, as a mean over directions, is 0.0681. The longitudinal polar modes that screen most lie between 8 and 73 meV. One mean stands for them only roughly.", "Electrons, at the zone-boundary point k = (0, 0.5, 0): the conductivity mass is 3.0, and α uses ⟨√m⟩² = 4.1. Summed over the polar modes, α is 2.97, and with a mean phonon of 36 meV the length √(ħ/2mω) is 5.1 Å. The polaron is bound by 112 meV, and its mass is 6.6. With the band's anisotropy, the coupling is taken to add to the polaron's mass as α = 3.56 would in a round band. By direction and band, the masses run from about 2.1 to 18 or more, so one mass stands for them only roughly. So heavy a carrier, with so short a length, may really be a small polaron, which this model doesn't describe. None of these numbers for the electrons counts as a value, since in r²SCAN+rVV10 another valley at a point near k = (0.31, 0.5, 0.01), or a flat stretch of the band, lies within 0.05 eV of their edge, and the model leaves that out.", "Holes, at the zone-boundary point k = (0, 0.5, 0): the conductivity mass is 1.5, and α uses ⟨√m⟩² = 1.5. Summed over the polar modes, α is 1.76, and with a mean phonon of 36 meV the length √(ħ/2mω) is 8.6 Å. The polaron is bound by 63.9 meV, and its mass is 2.0.", "In this method a strain lowers the structure's energy, so it is mechanically unstable, and these values are for it undistorted."]}, "run_times": {"this_property": ["r²SCAN+rVV10 finite-difference Γ-point phonons with their ground state (12 atoms, 48 k-points): 58 s on 16 vCPUs (AMD EPYC).", "r²SCAN DFPT permittivity and Born charges with their ground state (12 atoms, 48 k-points, further k-points of its own for the field's response): 12 s on 16 vCPUs (AMD EPYC).", "r²SCAN+rVV10 single point with band energies (12 atoms, 36 k-points, bands at 56 k-points): 11 s on 16 vCPUs (AMD EPYC).", "r²SCAN+rVV10 single point with band energies, 2 runs (12 atoms, 36 k-points, bands at 10 k-points): 12 to 14 s each on 4 vCPUs (AMD EPYC).", "Together these used 23 vCPU-minutes."]}}